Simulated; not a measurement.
{"series": "The Cd–Y system: Hall coefficients", "what_changes": "the structure, and the share of Y where the formulas differ", "about": "These values are gathered from the members' own records, and the series may have further members that aren't given here. A pair of members is compared in the methods that have both. The methods disagree on it if two put it in opposite orders, each by more than any stated margin, and it's otherwise too close to tell if one is within that margin. Signs are counted likewise. A percentage is null where the mean size is within the margin. Agreement between methods doesn't show that they're right.", "quantities": [{"quantity": "the mean weak-field Hall coefficient at 295 K, for equal mean free paths, in 1e-10 m³/C", "methods_and_checks": ["Plane-wave PAW DFT, on perfect crystals at zero pressure, some of which may really be disordered, or stable only at another pressure or temperature. The main method is r²SCAN. Every method takes the main one's 0 K lattice. The transport is semiclassical, and the scattering isn't calculated: all states are assumed to have equal paths. The mean is a third of the Hall tensor's trace, and is negative for electrons. Our Hall coefficients missed their lab check, which was fixed beforehand for equal paths. In 15 nonmagnetic compounds at room temperature, two of them silicides and none an aluminide, the main method's differed from the measured ones by a median 59%, with one sign wrong, and 5 of 14 elements' signs were wrong too. For equal times the compounds' differed by 57%, with no sign wrong. With the phonons' own scattering they differed by 39%, with no sign wrong, in the 14 that gave a value. Most of the measurements are of films or were read off figures, and three doubtful ones were left out. Other studies of three of our worst misses, which we looked for only afterwards, differ from those used by up to tenfold and lie nearer to ours, so these figures may overstate our errors up to twofold."], "members": [{"member": "YCd3 (Cmcm)", "note": "In HSE06 the program warned of a possible lower state, with a gap or unpaired spins, though true metals can get that warning too. None was searched for. The mean Hall coefficient's sign depends on the scattering: r²SCAN's for equal paths is the opposite of that for equal times, and so may be wrong. In r²SCAN its bands' parts of the mean Hall coefficient for equal paths nearly cancel, so unequal scattering could change even its sign.", "r²SCAN": 1.01, "PBEsol": 0.837, "LAK": 1.11, "HSE06": 1.02, "r²SCAN with spin–orbit coupling": 0.903}, {"member": "YCd3 (Fm-3m)", "r²SCAN": -4.29, "PBEsol": -4.4, "LAK": -3.95, "HSE06": -4.23, "r²SCAN with spin–orbit coupling": -4.29}, {"member": "YCd (Pm-3m)", "r²SCAN": 1.58, "PBEsol": 1.63, "LAK": 1.63, "HSE06": 1.62, "r²SCAN with spin–orbit coupling": 1.49}], "agreement": {"margin": 0.05, "all methods": {"on_each_member's_sign": {"agree": 3, "disagree": 0}, "on_each_pair's_order": {"agree": 3, "disagree": 0}}, "PBEsol against r²SCAN": {"on_each_member's_sign": {"agree": 3, "disagree": 0}, "on_each_pair's_order": {"agree": 3, "disagree": 0}, "mean_difference": -0.0777, "mean_absolute_difference_as_percent_of_the_mean_size": 4.8, "mean_absolute_difference_in_changes_between_members_as_percent_of_their_mean_size": 3.8}, "LAK against r²SCAN": {"on_each_member's_sign": {"agree": 3, "disagree": 0}, "on_each_pair's_order": {"agree": 3, "disagree": 0}, "mean_difference": 0.163, "mean_absolute_difference_as_percent_of_the_mean_size": 7.1, "mean_absolute_difference_in_changes_between_members_as_percent_of_their_mean_size": 4.9}, "HSE06 against r²SCAN": {"on_each_member's_sign": {"agree": 3, "disagree": 0}, "on_each_pair's_order": {"agree": 3, "disagree": 0}, "mean_difference": 0.0367, "mean_absolute_difference_as_percent_of_the_mean_size": 1.6, "mean_absolute_difference_in_changes_between_members_as_percent_of_their_mean_size": 0.9}, "r²SCAN with spin–orbit coupling against r²SCAN": {"on_each_member's_sign": {"agree": 3, "disagree": 0}, "on_each_pair's_order": {"agree": 3, "disagree": 0}, "mean_difference": -0.0657, "mean_absolute_difference_as_percent_of_the_mean_size": 2.9, "mean_absolute_difference_in_changes_between_members_as_percent_of_their_mean_size": 1.8}}}, {"quantity": "the mean weak-field Hall coefficient at 295 K, for equal relaxation times, in 1e-10 m³/C", "methods_and_checks": ["Plane-wave PAW DFT, on perfect crystals at zero pressure, some of which may really be disordered, or stable only at another pressure or temperature. The main method is r²SCAN. Every method takes the main one's 0 K lattice. The transport is semiclassical, and the scattering isn't calculated: all states are assumed to have equal times. The mean is a third of the Hall tensor's trace, and is negative for electrons. Our Hall coefficients missed their lab check, which was fixed beforehand for equal paths. In 15 nonmagnetic compounds at room temperature, two of them silicides and none an aluminide, the main method's differed from the measured ones by a median 59%, with one sign wrong, and 5 of 14 elements' signs were wrong too. For equal times the compounds' differed by 57%, with no sign wrong. With the phonons' own scattering they differed by 39%, with no sign wrong, in the 14 that gave a value. Most of the measurements are of films or were read off figures, and three doubtful ones were left out. Other studies of three of our worst misses, which we looked for only afterwards, differ from those used by up to tenfold and lie nearer to ours, so these figures may overstate our errors up to twofold."], "members": [{"member": "YCd3 (Cmcm)", "note": "In HSE06 the program warned of a possible lower state, with a gap or unpaired spins, though true metals can get that warning too. None was searched for. The mean Hall coefficient's sign depends on the scattering: r²SCAN's for equal paths is the opposite of that for equal times, and so may be wrong. In r²SCAN its bands' parts of the mean Hall coefficient for equal paths nearly cancel, so unequal scattering could change even its sign.", "r²SCAN": -0.705, "PBEsol": -0.876, "LAK": -0.589, "HSE06": -0.676, "r²SCAN with spin–orbit coupling": -0.868}, {"member": "YCd3 (Fm-3m)", "r²SCAN": -4.06, "PBEsol": -4.13, "LAK": -3.81, "HSE06": -3.94, "r²SCAN with spin–orbit coupling": -4.06}, {"member": "YCd (Pm-3m)", "r²SCAN": 1.73, "PBEsol": 2.36, "LAK": 1.63, "HSE06": 1.22, "r²SCAN with spin–orbit coupling": 1.78}], "agreement": {"margin": 0.05, "all methods": {"on_each_member's_sign": {"agree": 3, "disagree": 0}, "on_each_pair's_order": {"agree": 3, "disagree": 0}}, "PBEsol against r²SCAN": {"on_each_member's_sign": {"agree": 3, "disagree": 0}, "on_each_pair's_order": {"agree": 3, "disagree": 0}, "mean_difference": 0.13, "mean_absolute_difference_as_percent_of_the_mean_size": 13.4, "mean_absolute_difference_in_changes_between_members_as_percent_of_their_mean_size": 13.8}, "LAK against r²SCAN": {"on_each_member's_sign": {"agree": 3, "disagree": 0}, "on_each_pair's_order": {"agree": 3, "disagree": 0}, "mean_difference": 0.0887, "mean_absolute_difference_as_percent_of_the_mean_size": 7.2, "mean_absolute_difference_in_changes_between_members_as_percent_of_their_mean_size": 6.0}, "HSE06 against r²SCAN": {"on_each_member's_sign": {"agree": 3, "disagree": 0}, "on_each_pair's_order": {"agree": 3, "disagree": 0}, "mean_difference": -0.12, "mean_absolute_difference_as_percent_of_the_mean_size": 10.1, "mean_absolute_difference_in_changes_between_members_as_percent_of_their_mean_size": 10.9}, "r²SCAN with spin–orbit coupling against r²SCAN": {"on_each_member's_sign": {"agree": 3, "disagree": 0}, "on_each_pair's_order": {"agree": 3, "disagree": 0}, "mean_difference": -0.0377, "mean_absolute_difference_as_percent_of_the_mean_size": 3.3, "mean_absolute_difference_in_changes_between_members_as_percent_of_their_mean_size": 3.7}}}, {"quantity": "the transverse magnetoresistance at 295 K, in 10 T and for a path of 10 nm, in %", "methods_and_checks": ["Plane-wave PAW DFT, on perfect crystals at zero pressure, some of which may really be disordered, or stable only at another pressure or temperature. The main method is r²SCAN. Every method takes the main one's 0 K lattice. The transport is semiclassical, and the scattering isn't calculated: all states are assumed to have equal paths. It's a mean over three axes at right angles, and has no lab check."], "members": [{"member": "YCd3 (Cmcm)", "note": "In HSE06 the program warned of a possible lower state, with a gap or unpaired spins, though true metals can get that warning too. None was searched for.", "r²SCAN": 2.1, "PBEsol": 2.1, "LAK": 2.1, "HSE06": 2.1, "r²SCAN with spin–orbit coupling": 2.0}, {"member": "YCd3 (Fm-3m)", "r²SCAN": 0.33, "PBEsol": 0.37, "LAK": 0.3, "HSE06": 0.33, "r²SCAN with spin–orbit coupling": 0.33}, {"member": "YCd (Pm-3m)", "r²SCAN": 1.5, "PBEsol": 1.6, "LAK": 1.3, "HSE06": 1.3, "r²SCAN with spin–orbit coupling": 1.2}], "agreement": {"margin": 0.01, "all methods": {"on_each_member's_sign": {"agree": 3, "disagree": 0}, "on_each_pair's_order": {"agree": 3, "disagree": 0}}, "PBEsol against r²SCAN": {"on_each_member's_sign": {"agree": 3, "disagree": 0}, "on_each_pair's_order": {"agree": 3, "disagree": 0}, "mean_difference": 0.0467, "mean_absolute_difference_as_percent_of_the_mean_size": 3.6, "mean_absolute_difference_in_changes_between_members_as_percent_of_their_mean_size": 5.6}, "LAK against r²SCAN": {"on_each_member's_sign": {"agree": 3, "disagree": 0}, "on_each_pair's_order": {"agree": 3, "disagree": 0}, "mean_difference": -0.0767, "mean_absolute_difference_as_percent_of_the_mean_size": 5.9, "mean_absolute_difference_in_changes_between_members_as_percent_of_their_mean_size": 11.3}, "HSE06 against r²SCAN": {"on_each_member's_sign": {"agree": 3, "disagree": 0}, "on_each_pair's_order": {"agree": 3, "disagree": 0}, "mean_difference": -0.0667, "mean_absolute_difference_as_percent_of_the_mean_size": 5.1, "mean_absolute_difference_in_changes_between_members_as_percent_of_their_mean_size": 11.3}, "r²SCAN with spin–orbit coupling against r²SCAN": {"on_each_member's_sign": {"agree": 3, "disagree": 0}, "on_each_pair's_order": {"agree": 3, "disagree": 0}, "mean_difference": -0.133, "mean_absolute_difference_as_percent_of_the_mean_size": 10.2, "mean_absolute_difference_in_changes_between_members_as_percent_of_their_mean_size": 16.9}}}, {"quantity": "the mean weak-field Hall coefficient at 295 K, for the phonons' own scattering, in 1e-10 m³/C", "methods_and_checks": ["Plane-wave PAW DFT, on perfect crystals at zero pressure, some of which may really be disordered, or stable only at another pressure or temperature. The main method is r²SCAN. The linearised Boltzmann equation was solved at 295 K, at each functional's own 0 K lattice and without spin–orbit coupling, with harmonic phonons and their couplings from density-functional perturbation theory. It leaves out thermal expansion, anharmonicity, defects and all other scattering. The mean is a third of the Hall tensor's trace, and is negative for electrons. Our Hall coefficients missed their lab check, which was fixed beforehand for equal paths. In 15 nonmagnetic compounds at room temperature, two of them silicides and none an aluminide, the main method's differed from the measured ones by a median 59%, with one sign wrong, and 5 of 14 elements' signs were wrong too. For equal times the compounds' differed by 57%, with no sign wrong. With the phonons' own scattering they differed by 39%, with no sign wrong, in the 14 that gave a value. Most of the measurements are of films or were read off figures, and three doubtful ones were left out. Other studies of three of our worst misses, which we looked for only afterwards, differ from those used by up to tenfold and lie nearer to ours, so these figures may overstate our errors up to twofold."], "members": [{"member": "YCd3 (Fm-3m)", "r²SCAN": -4.58, "PBEsol": -4.51, "RPBE": -5.02}, {"member": "YCd (Pm-3m)", "r²SCAN": 0.541, "PBEsol": 1.79, "RPBE": 0.906}], "agreement": {"margin": 0.05, "all methods": {"on_each_member's_sign": {"agree": 2, "disagree": 0}, "on_each_pair's_order": {"agree": 1, "disagree": 0}}, "PBEsol against r²SCAN": {"on_each_member's_sign": {"agree": 2, "disagree": 0}, "on_each_pair's_order": {"agree": 1, "disagree": 0}, "mean_difference": 0.66, "mean_absolute_difference_as_percent_of_the_mean_size": 25.8, "mean_absolute_difference_in_changes_between_members_as_percent_of_their_mean_size": 23.0}, "RPBE against r²SCAN": {"on_each_member's_sign": {"agree": 2, "disagree": 0}, "on_each_pair's_order": {"agree": 1, "disagree": 0}, "mean_difference": -0.0375, "mean_absolute_difference_as_percent_of_the_mean_size": 15.7, "mean_absolute_difference_in_changes_between_members_as_percent_of_their_mean_size": 15.7}}}]}